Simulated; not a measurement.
{"formula": "Fr2Pb3O6", "space_group": "C2/m", "property": "refractive index and optical absorption", "method": {"name": "r²SCAN by independent particles, moved to HSE06's gap, without excitons, local fields, phonons or spin–orbit coupling", "program": "dft", "known_error": "In our tests on 54 crystals with direct gaps over 1.2 eV, it missed the refractive index measured below the gap by 3% on average, while Abbe numbers were about a quarter too high, and absorption near the edge was often only half the measured."}, "notes": ["If p, d or f levels of Pb form a band edge, spin–orbit coupling mixes them, which can brighten a weak or forbidden transition, though not one that parity forbids.", "The onsets share the error of HSE06's gap. In our tests on 150 semiconductors to which it gave 1 to 4 eV, HSE06 missed the measured gap by 0.3 eV on average, and was up to about 1 eV too narrow in ionic ones.", "Coordinates of k are in the reciprocal axes of the conventional cell.", "The remaining notes are on the crystal's structure and ground state.", "Nearly all the compounds of Fr from which the hull is built are copies of like elements' compounds, so a missing competing phase is likelier than usual.", "The gap in r²SCAN is typically 20 to 30% too narrow, by our tests."], "structure": {"cell": {"a": 6.074, "b": 10.626, "c": 7.355, "beta": 104.15}, "sites": [["Fr", "4g", 0, 0.1645, 0], ["Pb", "2c", 0, 0, 0.5], ["Pb", "4h", 0, 0.3351, 0.5], ["O", "4i", 0.3218, 0, 0.337], ["O", "8j", 0.23, 0.1871, 0.6614]], "relaxed_in": "r²SCAN", "starting_structure": "a guess, made by putting other elements into another crystal's structure, with its cell estimated from like compounds, by learned potentials and a fit to DFT's volumes"}, "values": {"refractive_index_at_long_wavelengths": 2.21, "electronic_permittivity": 4.89, "refractive_index_at_589_nm": 3.06, "refractive_index_at_589_nm_by_polarisation": {"nearly perpendicular to the ab plane": 2.27, "along b": 3.28, "at 4° from a": 3.49}, "birefringence_at_long_wavelengths": 0.24, "birefringence_at_589_nm": 1.223, "abbe_number": null, "onset_of_direct_absorption_at_1_per_μm_eV": 2.12, "onset_above_band_gap_eV": 0.29, "onset_of_direct_absorption_at_10_per_μm_eV": 2.16, "direct_absorption_at_589_nm_per_μm": 0, "efficiency_of_an_ideal_solar_cell_0.5_μm_thick_by_direct_absorption_percent": 14.0}, "ground_state": {"method": "r²SCAN", "program": "dft", "energy_above_hull_meV_per_atom": 79, "magnetic_order": "none"}, "notes_on_the_results": {"notes": ["Every transition is moved up by 0.71 eV, which makes the least direct gap 2.12 eV, as in HSE06. The band gap in HSE06 is 1.83 eV, and without phonons nothing is absorbed between the two.", "The transition across r²SCAN's least direct gap, at a point near k = (0.29, 0, 0.18), is weak: its Kane energy 2|p|²/m is 0.42 eV, as a mean over polarisations. No transition at that point up to 3.0 eV higher has a mean Kane energy of 1 eV. But absorption is strong just above that gap, so the transition across the least direct gap doesn't describe the edge.", "The polarisations' onsets lie close together: their spread, from where one reaches 1 per μm to where all do, is 0.06 eV.", "Up to 9 eV, the mean ε₂, smoothed by 0.1 eV, has peaks of 5.5 at 2.3 eV, 2.6 at 4.4 eV, 5.9 at 5.7 eV and 5.3 at 7.2 eV.", "The mean index doesn't rise from 656 nm to 486, where it is 2.53 and 1.45, so it has no Abbe number.", "Sunlight (AM1.5G) offers 18.9 mA/cm² above the band gap of 1.83 eV, of which a film 500 nm thick on a mirror, with no reflection at its front, absorbs 10.1 by direct transitions. With only the radiative loss of a perfect absorber with that gap, a film's efficiency would be 14.0%."]}, "run_times": {"this_property": ["HSE06 single point with band energies (11 atoms, 80 k-points, bands at 7 k-points): 15 s on 32 vCPUs (AMD EPYC).", "r²SCAN single point with independent-particle optics, 2 runs (11 atoms, 80 k-points): 15 s (1 k-point for the optics, 17 empty bands) and 5.5 min (45 empty bands, k·p interpolation between the k-points) on 4 vCPUs (AMD EPYC).", "Together these used 31 vCPU-minutes."]}}